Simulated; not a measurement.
{"formula": "Ba2Ca(VO)2(PO4)4", "space_group": "Pc", "property": "Bader charges", "method": {"name": "r²SCAN, with Bader's analysis of the density", "program": "our DFT code", "known_error": "In our tests on over 100 crystals, our DFT code's and VASP's mean charges of an element differed by 0.01 e in the median, and by about 0.3 e at most, in perchlorates, where our DFT code's match a calculation with all the electrons."}, "notes": ["Sites are numbered by element in the order of the structure's list, and are given only where an element's atoms differ by 0.05 e or more.", "A Bader charge is not an oxidation state: in a salt it's usually smaller, and in an alloy it also counts how the atoms share the space.", "Our own script averages the atoms' charges, and gives any maximum of the density on a bond between two like atoms of a non-metal or metalloid to those atoms.", "The remaining notes are on the crystal's structure and ground state.", "In our tests on thirteen oxides of pentavalent V, the gap in r²SCAN was from 13% narrower than the measured one to 30% wider, and more often wider."], "structure": {"cell": {"a": 7.269, "b": 7.04, "c": 14.426, "beta": 103.04}, "sites": [["Ba", "2a", 0, 0.0145, 0], ["Ba", "2a", 0.2445, 0.4687, 0.1469], ["Ca", "2a", 0.4561, 0.2752, 0.922], ["V", "2a", 0.4679, 0.2271, 0.4059], ["V", "2a", 0.7904, 0.2692, 0.7437], ["P", "2a", 0.0886, 0.4711, 0.3793], ["P", "2a", 0.1794, 0.0453, 0.769], ["P", "2a", 0.4982, 0.0338, 0.5797], ["P", "2a", 0.7574, 0.467, 0.5759], ["O", "2a", 0.1507, 0.3624, 0.947], ["O", "2a", 0.1622, 0.0976, 0.191], ["O", "2a", 0.2811, 0.0347, 0.3707], ["O", "2a", 0.2874, 0.2262, 0.761], ["O", "2a", 0.2844, 0.4061, 0.3544], ["O", "2a", 0.347, 0.1863, 0.5537], ["O", "2a", 0.4243, 0.1675, 0.0728], ["O", "2a", 0.575, 0.2139, 0.3234], ["O", "2a", 0.5998, 0.4296, 0.4833], ["O", "2a", 0.6065, 0.0472, 0.4931], ["O", "2a", 0.6425, 0.074, 0.6725], ["O", "2a", 0.6496, 0.4535, 0.6602], ["O", "2a", 0.6969, 0.275, 0.8345], ["O", "2a", 0.8383, 0.3411, 0.0647], ["O", "2a", 0.9012, 0.3062, 0.6026], ["O", "2a", 0.9756, 0.4618, 0.7799], ["O", "2a", 0.9784, 0.0934, 0.7861], ["O", "2a", 0.9935, 0.3122, 0.417]], "relaxed_in": "r²SCAN", "starting_structure": "a calculated one from the Materials Project"}, "values": {"mean_charges_e": {"Ba": 1.73, "Ca": 1.65, "V": 2.34, "P": 3.86, "O": -1.4}, "charges_of_unlike_sites_e": {"V1": 2.32, "V2": 2.37, "O1": -1.56, "O2": -1.55, "O3": -1.44, "O4": -1.55, "O5": -1.41, "O6": -1.55, "O7": -1.55, "O8": -0.68, "O9": -1.47, "O10": -1.41, "O11": -1.42, "O12": -1.38, "O13": -0.86, "O14": -1.55, "O15": -1.54, "O16": -1.42, "O17": -1.37, "O18": -1.54}, "mean_basin_volumes_Å3": {"Ba": 24.3, "Ca": 11.7, "V": 6.5, "P": 2.8, "O": 15.1}}, "ground_state": {"method": "r²SCAN", "program": "our DFT code", "energy_above_hull_meV_per_atom": 16, "magnetic_order": "none"}, "run_times": {"this_property": ["Our DFT code, r²SCAN single point with Bader charges (54 atoms, 60 k-points): 45 s on 16 vCPUs (AMD EPYC)."]}}